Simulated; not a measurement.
{"material": "P6₃/mmc Co(0001) on P-3m1 TiSe₂(0001)", "family": "joints between two conductors", "design": {"substrate": "TiSe2", "film": "Co", "fit": 1}, "method": "One abrupt interface between two stoichiometric slabs in vacuum, at 0 K, with the film strained to the substrate. Indices are on the axes of each space group's standard setting. Each crystal was relaxed beforehand in r²SCAN+rVV10 in VASP. The learned potential PET-MAD ranked its faces and endings, and with D3 chose the arrangement, and but for magnetic metals and some other magnets set the film's thinning and inner displacements and each slab's far face, which DFT holds as they are. r²SCAN+rVV10 in our DFT code (PAW, 480 eV, dipole correction) relaxed up to 6 Å on each side of the interface, and the same atoms of each slab alone, for up to three pairs of endings. The values are those of the pair with the highest work of separation less the cost of its two cuts, which is the potential's less what the bare slabs gain in DFT.", "check_against_measurements": {"summary": "The works were compared with published values for 30 pairs. The 6 pairs of solid elements, whose values rest on estimated surface energies, were 0.27 J/m² off (root mean square), but the 24 of a metal on a carbide, nitride or boride, mostly measured as liquid drops and then raised by 28% (the median by which the solid metals' calculated surface energies exceed their liquids' measured surface tensions), were 1.3 J/m² too high on average, and their differences hardly beat predicting none (1.15 against 1.26 J/m²). The work functions of 41 faces, nearly all of elements, were 0.31 eV off, and 0.11 eV too low on average. Works between other compounds, and the distance, are unchecked. About a fifth of the library was added after this comparison: most of its magnets, ordered alloys and semimetals, every crystal of over 24 atoms, and those with Pr, Nd or a noble gas.", "properties": {"work of separation": {"bar": "missed, with an error in a change of 1.18 J/m², against a bar of 0.45 and 1.44 for predicting no change", "least_change_taken_as_resolved": "1.45 J/m²"}, "contact potential": {"bar": "missed, with an error in a change of 0.41 eV, against a bar of 0.30 and 0.82 for predicting no change", "least_change_taken_as_resolved": "0.45 eV"}}}, "warnings": ["Nothing tests how far the two crystals would react in time, or whether this interface could be grown. Other faces, endings or oxygen contents can give very different values."], "caution": "Some of these results are doubtful; see the notes after them.", "substrate": {"formula": "TiSe2", "space_group": "P-3m1", "lattice_lengths_A": [3.546, 3.546, 6.074], "face": "(0001)", "cells_in_the_ending": 1, "outer_planes_before_relaxing": "Se, Ti at 1.5 Å", "on_the_relaxed_bare_face": "each element's outermost atom lies at a depth of 0.0 Å for Se and 1.5 Å for Ti", "bare_work_function_eV": 5.51}, "film": {"formula": "Co", "space_group": "P6_3/mmc", "lattice_lengths_A": [2.466, 2.466, 4.003], "face": "(0001)", "cells_in_the_ending": 1, "outer_planes_before_relaxing": "Co, Co at 2.0 Å", "note": "The lattice lengths are the unstrained crystal's, and the bare levels the strained film's.", "bare_work_function_eV": 5.28}, "fit": "9 cells of Co(0001) on 4 of TiSe₂(0001), with [2-1-10] along [11-20], in 43.6 Å² and 78 atoms; the film is strained by −4.1% and −4.1% in the plane and +4.6% along its normal", "values": {"work_of_separation_J_per_m2": 1.38, "shortest_distance_across_A": 2.33, "contact_potential_eV": -0.23}, "standard_errors": {}, "definitions": {"work_of_separation_J_per_m2": "The energy to part the interface into two relaxed slabs, with the film still strained.", "shortest_distance_across_A": "The shortest distance between an atom of the substrate and one of the film.", "contact_potential_eV": "The film's work function less the substrate's, on the bare faces that join."}, "search": ["the learned potential PET-MAD, with D3's dispersion, relaxed 32 placings, and has a work of separation of 1.92 J/m² for this one", "TiSe₂ ends, before relaxing and in one cell of its face, in Se, Ti at 1.5 Å", "Co ends, before relaxing and in one cell of its face, in Co, Co at 2.0 Å", "the potential has no spin, and was given Ni in place of Co", "in the search, ferromagnetic Co kept its bulk's structure throughout"], "other_endings": [], "bonding": "shortest distance across 2.33 Å (Co–Se, the film's atom first); contacts within 1.17 times their covalent radii and 0.7 Å of both atoms' shortest: Co–Se 16.1 per nm² at 2.33–2.53 Å", "structure": {"cell_A": [[7.092, 0.0, 0.0], [-3.546, 6.142, 0.0], [0.0, 0.0, 35.84]], "symbols": "Se Ti Se Se Ti Se Se Ti Se Se Ti Se Se Ti Se Se Ti Se Se Ti Se Se Ti Se Co Co Co Co Co Co Co Co Co Co Co Co Co Co Co Co Co Co Co Co Co Co Co Co Co Co Co Co Co Co Co Co Co Co Co Co Co Co Co Co Co Co Co Co Co Co Co Co Co Co Co Co Co Co", "substrate_atoms": 24, "positions_from_the_learned_potential_A": [[1.77, 1.02, 7.14], [3.54, 6.13, 8.65], [-0.0, 2.05, 10.18], [1.78, 1.02, 13.05], [0.03, 0.01, 14.56], [-0.01, 2.05, 16.19], [-0.0, 4.09, 7.14], [5.31, 3.06, 8.65], [-1.78, 5.12, 10.18], [0.0, 4.09, 13.09], [-1.77, 3.07, 14.56], [-1.77, 5.1, 16.19], [5.32, 1.02, 7.14], [-0.01, 6.13, 8.65], [3.54, 2.05, 10.18], [5.33, 1.02, 13.09], [3.52, 0.01, 14.55], [3.57, 2.05, 16.19], [3.54, 4.09, 7.14], [1.76, 3.06, 8.65], [1.77, 5.12, 10.18], [3.55, 4.09, 13.09], [1.78, 3.04, 14.56], [1.78, 5.12, 16.03], [4.14, 3.75, 28.7], [2.96, 3.07, 26.61], [4.14, 3.75, 24.52], [2.96, 3.07, 22.43], [4.14, 3.75, 20.33], [2.96, 3.07, 18.24], [-0.59, 3.75, 28.7], [-1.77, 3.07, 26.61], [-0.59, 3.75, 24.52], [-1.77, 3.07, 22.43], [-0.59, 3.75, 20.33], [-1.77, 3.07, 18.24], [1.78, 3.75, 28.7], [0.6, 3.07, 26.61], [1.78, 3.75, 24.52], [0.6, 3.07, 22.43], [1.78, 3.75, 20.33], [0.6, 3.07, 18.24], [5.32, 1.7, 28.7], [4.14, 1.02, 26.61], [5.32, 1.7, 24.52], [4.14, 1.02, 22.43], [5.32, 1.7, 20.33], [4.14, 1.02, 18.24], [0.6, 1.7, 28.7], [-0.59, 1.02, 26.61], [0.6, 1.7, 24.52], [-0.59, 1.02, 22.43], [0.6, 1.7, 20.33], [-0.59, 1.02, 18.24], [2.96, 1.7, 28.7], [1.78, 1.02, 26.61], [2.96, 1.7, 24.52], [1.78, 1.02, 22.43], [2.96, 1.7, 20.33], [1.78, 1.02, 18.24], [2.96, 5.8, 28.7], [1.78, 5.12, 26.61], [2.96, 5.8, 24.52], [1.78, 5.12, 22.43], [2.96, 5.8, 20.33], [1.78, 5.12, 18.24], [-1.77, 5.8, 28.7], [-2.95, 5.12, 26.61], [-1.77, 5.8, 24.52], [-2.95, 5.12, 22.43], [-1.77, 5.8, 20.33], [-2.95, 5.12, 18.24], [0.6, 5.8, 28.7], [-0.59, 5.12, 26.61], [0.6, 5.8, 24.52], [-0.59, 5.12, 22.43], [0.6, 5.8, 20.33], [-0.59, 5.12, 18.24]], "relaxed_positions_A": [[1.77, 1.02, 7.14], [3.54, 6.13, 8.65], [-0.0, 2.05, 10.18], [1.77, 1.02, 13.04], [0.01, -0.0, 14.52], [-0.02, 2.06, 16.12], [-0.0, 4.09, 7.14], [5.31, 3.06, 8.65], [-1.78, 5.12, 10.18], [0.01, 4.1, 13.05], [-1.77, 3.07, 14.49], [-1.77, 5.09, 16.12], [5.32, 1.02, 7.14], [-0.01, 6.13, 8.65], [3.54, 2.05, 10.18], [5.32, 1.02, 13.05], [3.55, 0.0, 14.52], [3.57, 2.06, 16.12], [3.54, 4.09, 7.14], [1.76, 3.06, 8.65], [1.77, 5.12, 10.18], [3.54, 4.1, 13.05], [1.78, 3.06, 14.52], [1.78, 5.12, 16.04], [4.14, 3.75, 28.64], [2.96, 3.07, 26.55], [4.14, 3.75, 24.46], [2.96, 3.08, 22.44], [4.14, 3.75, 20.33], [2.96, 3.06, 18.36], [-0.59, 3.75, 28.64], [-1.77, 3.07, 26.55], [-0.59, 3.75, 24.46], [-1.77, 3.07, 22.43], [-0.58, 3.75, 20.33], [-1.76, 3.07, 18.34], [1.78, 3.75, 28.64], [0.6, 3.07, 26.55], [1.78, 3.75, 24.46], [0.59, 3.08, 22.44], [1.78, 3.75, 20.36], [0.6, 3.06, 18.36], [5.32, 1.71, 28.64], [4.14, 1.02, 26.55], [5.32, 1.71, 24.46], [4.14, 1.03, 22.44], [5.33, 1.7, 20.33], [4.14, 1.03, 18.36], [0.6, 1.71, 28.64], [-0.59, 1.02, 26.55], [0.6, 1.71, 24.46], [-0.59, 1.03, 22.44], [0.59, 1.71, 20.36], [-0.58, 1.03, 18.36], [2.96, 1.71, 28.64], [1.78, 1.02, 26.55], [2.96, 1.71, 24.46], [1.78, 1.03, 22.45], [2.97, 1.71, 20.37], [1.78, 1.02, 18.46], [2.96, 5.8, 28.64], [1.78, 5.12, 26.55], [2.96, 5.8, 24.46], [1.78, 5.12, 22.45], [2.96, 5.8, 20.36], [1.78, 5.12, 18.37], [-1.77, 5.8, 28.64], [-2.95, 5.12, 26.55], [-1.77, 5.8, 24.46], [-2.95, 5.12, 22.44], [-1.76, 5.79, 20.37], [-2.94, 5.12, 18.36], [0.6, 5.8, 28.64], [-0.59, 5.12, 26.55], [0.6, 5.8, 24.46], [-0.59, 5.12, 22.44], [0.6, 5.8, 20.36], [-0.59, 5.12, 18.36]], "largest_force_eV_per_A": 0.04}, "notes_on_the_results": {"warnings": ["TiSe₂ has few states at its Fermi level, which its faces, strain or doping can therefore move, and it's calculated without spin–orbit coupling."]}, "run_times": ["structure search with the learned potential PET-MAD and D3 (78 atoms): 72 s on 16 vCPUs (AMD EPYC).", "r²SCAN+rVV10 relaxation of a slab in our DFT code, 3 runs (24 to 78 atoms): 71 to 1,253 s each on 16 vCPUs (Intel Xeon).", "r²SCAN+rVV10 single point of a slab in our DFT code, 2 runs (54 to 78 atoms): 195 to 815 s each on 60 vCPUs (AMD EPYC, Intel Xeon).", "r²SCAN+rVV10 single point of a slab in our DFT code (24 atoms): 101 s on 16 vCPUs (Intel Xeon)."]}